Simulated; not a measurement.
{"step": "AlH(N(CH3)3)* → AlH* + N(CH3)3*", "face": "Ni(111)", "about": "Part of a network of reactions for the thermal atomic layer deposition of Ni on itself. The slab was cut from the crystal at rev-vdW-DF2's lattice (a = 3.497 Å), and is 6.1 Å thick, with its lowest 50% of atoms held. It's a magnet in rev-vdW-DF2, with up to 0.7 μB on an atom, and the learned potentials that proposed its structures take no spin. In rev-vdW-DF2's tests of this slab with Cl, CO and an adatom, a finer k-mesh than the energies' moved an energy of adsorption by up to 0.01 eV (0.8%), a wider cell (where the site was the same) by 0.007 eV (0.4%), and more held layers by 0.01 eV (0.6%), where the percentages are of those energies' mean size. r²SCAN+rVV10 makes the clean slab a stronger magnet than rev-vdW-DF2 does (0.81 μB an atom against 0.65), and can stand apart on it: counted from CH₄ and H₂, it puts a C atom 0.48 eV higher, against at most 0.13 on the pure metals without spin.", "method": "Plane-wave PAW DFT in our DFT code. rev-vdW-DF2 made the structures and vibrations, from starts that learned potentials proposed, and r²SCAN+rVV10, optB88-vdW and RPBE are single points on those structures. optB88-vdW is close kin to rev-vdW-DF2, so their agreement shows little, and RPBE has no dispersion, so it binds large fragments too weakly. A star marks what is adsorbed. Each fragment is alone in its cell on a clean face, where a film that grows is crowded and rough. Energies are electronic, with no zero-point energy unless they say so. The slab is Ni64, with its lowest 32 atoms held, in a cell of 0.85 nm² by 25 Å, with a dipole correction. Its k-mesh is 2×2 shifted for structures and 3×3 shifted for energies, which are extrapolated from a Gaussian smearing of 0.2 eV. Each energy had a search for lower electronic states. rev-vdW-DF2's also tested for a magnet, and the other methods have spin only where it found one. Wavenumbers are with the slab held still, so by the reduced mass the stretch of a bond to one of its atoms is too low, by up to about half where that atom is much the lighter. Reactants and products are each at their lowest found, and apart, from runs that aren't among those timed here. Atoms count as bonded within 1.22 times the sum of their covalent radii plus 0.1 Å, and hollows of different stacking aren't told apart.", "search": "The learned potential PET-MAD began 36 scans and 80 guesses with the bonds half made, and refined the lowest. Another learned potential climbed from 32 copies of the lowest tops. DFT tried 1 of the lowest paths, and a lower one may exist. Moves between sites and conformers are taken to be faster than the step. One calculator jumped between all these structures, which is the likely cause of any warning on its trajectory's energy.", "known_errors": ["Against 15 barriers of small molecules on Ru, Rh, Ir and NiAl, derived from measurements (three are those of functionals that match molecular beams, one of them RPBE), the mean absolute error was 0.41 eV (46% of the mean size) in rev-vdW-DF2, 0.50 (55%) in r²SCAN+rVV10, 0.35 (39%) in optB88-vdW and 0.16 (18%) in RPBE. On average rev-vdW-DF2 put the 7 from the gas 0.56 eV (77%) too low, the 5 splittings on the surface 0.29 eV (31%) too low and the 3 recombinations 0.28 eV (22%) too high. In rev-vdW-DF2, 29 differences between them of over 0.2 eV (0.87 on average) were 58% off, and 86% had the right sign. So rev-vdW-DF2 missed our pass mark (0.2 eV and 25%, with differences under 50% off and 85% right in sign). RPBE met it. Trends between faces are barely tested. No measured case had a halogen, a precursor or a large ligand, or was on Mo or a silicide.", "In all 26 whole reactions that were checked against tabulated enthalpies (of metal halides, carbonyls and RuO₄), all four methods put the way from the gaseous precursor to the film too far uphill, by a mean 1.6 to 1.9 eV a molecule (47% to 57% of the mean size). Their spread doesn't show this error, and how it's shared among the steps is unknown.", "A random 162 steps were searched again on PET-MAD alone, about three times as hard and from another seed. In rev-vdW-DF2 its top was over 0.1 eV lower (about 14% of a typical barrier) in 24, and that much higher in 11. Only 10 of the lower ones were converged saddles that lead to the products, and those were at most 0.5 eV lower.", "As a test of the program alone, VASP made r²SCAN+rVV10 single points on the same structures for 1099 steps of smaller fragments without spin. Its barriers differed from our DFT code's by a mean 0.004 eV (0.6% of their mean size), and by at most 0.03."], "outcome": "On the lowest proposed path DFT couldn't converge this step's saddle, so the barrier is only an estimate, which may be too high or too low. The top is no stationary point: DFT relaxed it with its reacting coordinates held where PET-MAD's path was highest, and with springs on any other bond within the adsorbate that was about to part. Its distances from the slab were held too, as a first relaxation slid away from that point or was otherwise unsound. ", "reaction_energy_eV": {"rev-vdW-DF2": 0.18, "r²SCAN+rVV10": 0.18, "optB88-vdW": 0.09, "RPBE": 0.48, "range": "0.39 eV, 168% of their mean size (0.09 eV without RPBE)", "signs": "agree"}, "in_rev-vdW-DF2": {"apart": {"AlH(N(CH3)3)*": "Al to 3 Ni; H to 1 Ni", "AlH*": "Al to 3 Ni", "N(CH3)3*": "N to 1 Ni"}, "at_the_top": {"bonds_to_the_slab_Å": {"Al1–Ni(s)": [2.23, 2.24, 2.43], "H15–Ni(s)": [1.54]}, "own_bonds_Å": {"C2–N6": 1.46, "N6–C7": 1.46, "N6–C11": 1.46, "Al1–H15": 1.89}, "bader_charge_e": 0.84, "bader_charges_e": {"Al1": 1.22, "C2": 0.33, "N6": -0.96, "C7": 0.32, "C11": 0.32}, "work_function_eV": {"clean": 5.33, "with_it": 4.15}, "d_band_centre_of_the_bonded_atoms_when_clean_eV": -1.46, "moment_of_the_cell_μB": {"clean": 41.45, "with_it": 40.17}, "largest_move_of_a_slab_atom_Å": 0.08}}, "notes": ["Past the top further bonds part, to give Al* + N(CH3)3* + H*, so the path doesn't end at the equation's products, and any backward rate follows only from detailed balance."], "run_times": ["a search for a fragment's poses with the learned potential PET-MAD (79 atoms): 1,150 s on 16 vCPUs (Intel Xeon).", "a search for a step's saddles with the learned potential PET-MAD (79 atoms): 9,392 s on 16 vCPUs (Intel Xeon).", "rev-vdW-DF2 search for a saddle and its ends in our DFT code, with the learned potential PET-MAD choosing the steps (79 atoms): 6,922 s on 16 vCPUs (AMD EPYC).", "rev-vdW-DF2 relaxation of a slab in our DFT code (64 atoms): 78 s on 16 vCPUs (AMD EPYC).", "rev-vdW-DF2 single point on a slab in our DFT code, with a search for lower electronic states, 3 runs (64 to 79 atoms): 123 to 237 s each on 16 vCPUs (AMD EPYC).", "r²SCAN+rVV10 single point on a slab in our DFT code, with a search for lower electronic states, 2 runs (64 to 79 atoms): 859 to 1,044 s each on 16 vCPUs (AMD EPYC).", "optB88-vdW single point on a slab in our DFT code, with a search for lower electronic states, 2 runs (64 to 79 atoms): 266 to 463 s each on 16 vCPUs (AMD EPYC, Intel Xeon).", "RPBE single point on a slab in our DFT code, with a search for lower electronic states, 2 runs (64 to 79 atoms): 166 to 187 s each on 16 vCPUs (AMD EPYC, Intel Xeon).", "searches for saddles and their ends with a learned potential, and not DFT (79 atoms): 32 s on one shared H100.", "rev-vdW-DF2 relaxation of a held top in our DFT code, with the learned potential PET-MAD choosing the steps (79 atoms): 174 s on 16 vCPUs (AMD EPYC).", "rev-vdW-DF2 force constants of an adsorbate by finite differences in our DFT code, 3 runs (79 atoms): 737 to 1,312 s each on 16 vCPUs (AMD EPYC, Intel Xeon)."]}